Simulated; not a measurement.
{"formula": "BaFe2Se3", "space_group": "Pmc2_1", "property": "relaxed structure and ground state", "method": {"name": "PBE+D3", "program": "dft", "in_general": "The crystal is relaxed with density functional theory in a plane-wave PAW code, using PBE+D3, with spin. That is PBE, a GGA functional, with the D3(BJ) correction for dispersion forces. DFT starts from a learned potential's guess (PET-MAD or PET-OMat) where that lies near the starting structure, and from the starting structure too where the guess goes far. A few collinear magnetic orders are tried wherever a moment survives, and the relaxation keeps the starting symmetry unless such an order lowers it. All this is at 0 K, for perfectly ordered crystals, without zero-point energy, spin–orbit coupling or a Hubbard U."}, "structure": {"cell": {"a": 5.322, "b": 9.017, "c": 11.798}, "sites": [["Ba", "2a", 0, 0.2261, 0], ["Ba", "2b", 0.5, 0.2723, 0.3693], ["Fe", "4c", 0.2594, 0.108, 0.6822], ["Fe", "4c", 0.2591, 0.3984, 0.6927], ["Se", "2a", 0, 0.0592, 0.2855], ["Se", "2a", 0, 0.262, 0.5655], ["Se", "2a", 0, 0.4792, 0.3266], ["Se", "2b", 0.5, 0.0159, 0.0412], ["Se", "2b", 0.5, 0.2449, 0.8257], ["Se", "2b", 0.5, 0.4292, 0.0832]], "relaxed_in": "PBE+D3", "starting_structure": "a measured one from the Crystallography Open Database", "before_relaxation": {"space_group": "Pnma", "cell": {"a": 12, "b": 5.471, "c": 9.216}, "sites": [["Ba", "4c", 0.1841, 0.25, 0.0106], ["Fe", "8d", 0.0053, 0.0007, 0.3546], ["Se", "4c", 0.1273, 0.25, 0.5071], ["Se", "4c", 0.3569, 0.25, 0.7305], ["Se", "4c", 0.3981, 0.25, 0.3174]]}}, "values": {"volume_Å3_per_atom": 23.59, "density_g_per_cm3": 5.7, "formation_energy_eV_per_atom": -0.866, "band_gap_eV": 0.42, "least_direct_gap_eV": 0.42, "magnetic_order": "antiferromagnetic", "net_spin_moment_μB_per_formula_unit": 0.0, "largest_atomic_spin_moment_μB": 2.75}, "measured": ["Measured at 300 K, in space group Pnma: a = 12.000 Å, b = 5.471 Å and c = 9.216 Å (Caron et al., Physical Review B, 2011; COD 1504313). The relaxed volume is 6.4% smaller. The relaxed crystal is less symmetric than the measured one: its cell's shape differs by strains of up to 0.6%, and its atoms are displaced by up to 0.14 Å."], "notes_on_the_results": {"notes": ["Relaxed BaFe₂Se₃: space group Pmc2_1, 24 atoms in the primitive cell, 23.59 Å³ per atom, 5.70 g/cm³", "The crystal began in space group Pnma with 24 atoms in the primitive cell, and lost some of that symmetry.", "Neighbours: Ba1 has 9 Se at 3.30 to 3.69 Å. Ba2 has 9 Se at 3.29 to 3.69 Å [2 more Se at 4.38 to 4.51 Å]. Fe1 and Fe2 have 4 Se at 2.37 to 2.45 Å and 3 Fe at 2.56 to 2.76 Å [FeSe₄ tetrahedron, angles 98 to 116°]. Se1 and Se6 have 2 Fe at 2.38 to 2.39 Å (65 to 71° apart) and 4 Ba at 3.38 to 3.69 Å. Se2 has 4 Fe (2 at 2.38 and 2 at 2.39 Å) and 2 Ba at 3.53 Å. Se3 and Se4 have 2 Fe at 2.37 to 2.38 Å (65 to 71° apart) and 3 Ba at 3.29 to 3.35 Å. Se5 has 4 Fe at 2.45 Å and 2 Ba at 3.37 Å. The shortest Ba–Fe distance is 3.85 Å.", "Formation energy: −0.866 eV per atom, from bcc Ba (space group Im-3m), ferromagnetic bcc Fe (space group Im-3m) and trigonal Se (space group P3_121).", "Magnetism: antiferromagnetic, with no net moment. Spins are parallel out to 2.62 Å, and opposed in all of the Fe2–Fe2 pairs at 2.76 Å and in all of the Fe1–Fe1 pairs at 2.76 Å. The moments within atomic spheres, whose radii are about 0.4 of each atom's shortest bond and so grow with it, are Fe1 ±2.75, Fe2 ±2.75, Se5 ±0.12, Se4 ±0.12, Se6 ±0.13 μB.", "This is the lowest state found from 37 collinear starts. On the structure relaxed from parallel spins, rougher runs with fewer k-points give the states these energies in meV per Fe, by the share of Fe–Fe pairs that are opposed: this order (none at 2.53 Å, half at 2.67 Å and half at 6.19 Å), −124; none at 2.53 Å, all at 2.67 Å and half at 6.19 Å, −101; none at 2.53 Å, all at 2.67 Å and none at 6.19 Å, −100; none at 2.53 Å, all at 2.67 Å and all at 6.19 Å, −95; all at 2.53 Å, none at 2.67 Å and all at 6.19 Å, −59; parallel, 0. With each relaxed and with the full k-points, this state lies 165 meV per Fe below parallel spins. The list leaves out further states, from −85 up. In the list, the states at −101, −100, −95, −59 and 0 are metals.", "Band gap (PBE+D3): 0.42 eV, direct. That is in the zone of the magnetic cell, which is twice as large as the crystal's primitive cell and folds its bands."]}, "run_times": {"this_calculation": ["PBE+D3 single point, 2 runs (24 atoms): 28 s (24 k-points, spin-polarised) and 28 s (60 k-points, light settings) on 4 vCPUs.", "PBE+D3 single point, 44 runs (spin-polarised): from 14 s (24 atoms, 72 k-points, light settings) to 4.0 min (48 atoms, 32 k-points, light settings) on 16 vCPUs, summing to 32 min.", "PBE+D3 relaxation, 6 runs: from 23 s (24 atoms, 72 k-points, 7 steps) to 3.8 min (24 atoms, 72 k-points, spin-polarised, 9 steps) on 16 vCPUs (AMD EPYC), summing to 10 min.", "PBE+D3 single point with band energies, 2 runs (48 atoms, 36 k-points, spin-polarised): 2.9 min (bands at 33 k-points) and 4.0 min (bands at 62 k-points) on 16 vCPUs (AMD EPYC).", "s-dftd3, D3 dispersion energies at several volumes (48 atoms): 1 s on 4 vCPUs (Intel Xeon).", "Together these used 13 vCPU-hours."]}}